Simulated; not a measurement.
{"formula": "BaSnSiS4", "space_group": "P2_1/m", "property": "infrared spectrum", "method": {"name": "r²SCAN+rVV10, from the harmonic vibrations at Γ and the Born charges, with the response to a field in r²SCAN", "program": "dft", "known_error": "In our tests of r²SCAN on 200 measured infrared and Raman lines of 41 crystals, half of the frequencies were within 1.6% and nine in ten within 7%, soft ones worst, but no intensity was compared with a measurement."}, "notes": ["By symmetry, the optical modes are 13Ag + 8Bg, seen in Raman spectra alone; and 7Au + 11Bu, seen in infrared spectra alone.", "Only a few kinds of bond are examined in naming a mode's motion, so it may also stretch others.", "The lines are at their harmonic, transverse frequencies, and a negative one is imaginary. Stability away from Γ wasn't calculated. Intensities are areas, averaged over directions and for a mole of the formula as it's written. A relative one has the largest as 100, and is null where symmetry forbids the line. Brackets give the direction of the field that is absorbed. Only the main shares of the kinetic energy are given.", "The values leave out spin–orbit coupling.", "The remaining notes are on the crystal's structure and ground state.", "The gap in r²SCAN+rVV10 is typically 20 to 30% too narrow, by our tests."], "caution": "Some of these results are doubtful; see the notes after them.", "structure": {"cell": {"a": 6.291, "b": 6.634, "c": 9.07, "beta": 112.49}, "sites": [["Ba", "2e", 0.1706, 0.25, 0.4129], ["Sn", "2e", 0.3008, 0.25, 1.0103], ["Si", "2e", 0.7104, 0.25, 0.7886], ["S", "2e", 0.9416, 0.25, 0.6711], ["S", "2e", 0.8967, 0.25, 0.0423], ["S", "4f", 0.5007, 0.0086, 0.2766]], "relaxed_in": "r²SCAN+rVV10", "starting_structure": "a calculated one from the Alexandria database"}, "values": {"infrared_active_lines": 18, "strongest_line_cm-1": null, "as_calculated_for_the_unstable_structure": {"strongest_line_cm-1": 527, "its_intensity_km_per_mol": 670, "total_intensity_km_per_mol": 3064, "highest_polar_longitudinal_frequency_cm-1": 569, "lines": [{"frequency_cm-1": -22, "symmetry": "Au (∥ b)", "relative_intensity": 22, "raman_active": false, "kinetic_energy": "S 57%, Sn 41%"}, {"frequency_cm-1": 30, "symmetry": "Bg", "relative_intensity": null, "raman_active": true, "kinetic_energy": "Sn 86%"}, {"frequency_cm-1": 44, "symmetry": "Ag", "relative_intensity": null, "raman_active": true, "kinetic_energy": "Ba 44%, Sn 39%"}, {"frequency_cm-1": 62, "symmetry": "Ag", "relative_intensity": null, "raman_active": true, "kinetic_energy": "Sn 50%, Ba 36%"}, {"frequency_cm-1": 64, "symmetry": "Au (∥ b)", "relative_intensity": 6, "raman_active": false, "kinetic_energy": "Ba 59%, S 22%, Sn 17%"}, {"frequency_cm-1": 65, "symmetry": "Bu (⊥ b)", "relative_intensity": 2, "raman_active": false, "kinetic_energy": "Ba 55%, Sn 36%"}, {"frequency_cm-1": 72, "symmetry": "Bg", "relative_intensity": null, "raman_active": true, "kinetic_energy": "Ba 84%"}, {"frequency_cm-1": 80, "symmetry": "Ag", "relative_intensity": null, "raman_active": true, "kinetic_energy": "Sn 59%, Ba 29%"}, {"frequency_cm-1": 93, "symmetry": "Ag", "relative_intensity": null, "raman_active": true, "kinetic_energy": "Ba 63%, Sn 24%"}, {"frequency_cm-1": 105, "symmetry": "Bu (⊥ b)", "relative_intensity": 36, "raman_active": false, "kinetic_energy": "Sn 55%, S 35%", "motion": "stretches Sn–S"}, {"frequency_cm-1": 109, "symmetry": "Bg", "relative_intensity": null, "raman_active": true, "kinetic_energy": "S 80%"}, {"frequency_cm-1": 110, "symmetry": "Ag", "relative_intensity": null, "raman_active": true, "kinetic_energy": "S 74%, Ba 16%"}, {"frequency_cm-1": 111, "symmetry": "Bu (⊥ b)", "relative_intensity": 22, "raman_active": false, "kinetic_energy": "S 37%, Ba 35%, Sn 24%"}, {"frequency_cm-1": 117, "symmetry": "Au (∥ b)", "relative_intensity": 4, "raman_active": false, "kinetic_energy": "S 91%", "motion": "turns SiS₄ groups"}, {"frequency_cm-1": 125, "symmetry": "Bg", "relative_intensity": null, "raman_active": true, "kinetic_energy": "S 88%", "motion": "turns SiS₄ groups"}, {"frequency_cm-1": 132, "symmetry": "Bu (⊥ b)", "relative_intensity": 35, "raman_active": false, "kinetic_energy": "S 45%, Ba 39%"}, {"frequency_cm-1": 142, "symmetry": "Ag", "relative_intensity": null, "raman_active": true, "kinetic_energy": "S 80%"}, {"frequency_cm-1": 147, "symmetry": "Au (∥ b)", "relative_intensity": 14, "raman_active": false, "kinetic_energy": "S 84%"}, {"frequency_cm-1": 157, "symmetry": "Bg", "relative_intensity": null, "raman_active": true, "kinetic_energy": "S 95%"}, {"frequency_cm-1": 165, "symmetry": "Bu (⊥ b)", "relative_intensity": 17, "raman_active": false, "kinetic_energy": "S 82%", "motion": "turns SiS₄ groups"}, {"frequency_cm-1": 167, "symmetry": "Ag", "relative_intensity": null, "raman_active": true, "kinetic_energy": "S 64%, Si 22%", "motion": "shifts SiS₄ groups"}, {"frequency_cm-1": 191, "symmetry": "Au (∥ b)", "relative_intensity": 17, "raman_active": false, "kinetic_energy": "S 97%", "motion": "bends SiS₄ groups"}, {"frequency_cm-1": 196, "symmetry": "Bg", "relative_intensity": null, "raman_active": true, "kinetic_energy": "S 97%", "motion": "bends SiS₄ groups"}, {"frequency_cm-1": 211, "symmetry": "Ag", "relative_intensity": null, "raman_active": true, "kinetic_energy": "S 89%", "motion": "bends SiS₄ groups"}, {"frequency_cm-1": 220, "symmetry": "Bu (⊥ b)", "relative_intensity": 5, "raman_active": false, "kinetic_energy": "S 85%", "motion": "bends SiS₄ groups"}, {"frequency_cm-1": 225, "symmetry": "Au (∥ b)", "relative_intensity": 14, "raman_active": false, "kinetic_energy": "S 81%, Si 18%", "motion": "bends SiS₄ groups"}, {"frequency_cm-1": 225, "symmetry": "Bg", "relative_intensity": null, "raman_active": true, "kinetic_energy": "S 82%, Si 16%", "motion": "bends SiS₄ groups"}, {"frequency_cm-1": 249, "symmetry": "Ag", "relative_intensity": null, "raman_active": true, "kinetic_energy": "S 83%", "motion": "bends SiS₄ groups"}, {"frequency_cm-1": 250, "symmetry": "Bu (⊥ b)", "relative_intensity": 20, "raman_active": false, "kinetic_energy": "S 84%", "motion": "bends SiS₄ groups"}, {"frequency_cm-1": 286, "symmetry": "Bu (⊥ b)", "relative_intensity": 15, "raman_active": false, "kinetic_energy": "S 88%", "motion": "bends SiS₄ groups"}, {"frequency_cm-1": 290, "symmetry": "Ag", "relative_intensity": null, "raman_active": true, "kinetic_energy": "S 90%", "motion": "bends SiS₄ groups"}, {"frequency_cm-1": 408, "symmetry": "Ag", "relative_intensity": null, "raman_active": true, "kinetic_energy": "S 98%", "motion": "stretches Si–S symmetrically"}, {"frequency_cm-1": 413, "symmetry": "Bu (⊥ b)", "relative_intensity": 4, "raman_active": false, "kinetic_energy": "S 99%", "motion": "stretches Si–S symmetrically"}, {"frequency_cm-1": 509, "symmetry": "Ag", "relative_intensity": null, "raman_active": true, "kinetic_energy": "Si 60%, S 39%", "motion": "stretches Si–S antisymmetrically"}, {"frequency_cm-1": 511, "symmetry": "Bu (⊥ b)", "relative_intensity": 53, "raman_active": false, "kinetic_energy": "Si 62%, S 38%", "motion": "stretches Si–S antisymmetrically"}, {"frequency_cm-1": 526, "symmetry": "Bg", "relative_intensity": null, "raman_active": true, "kinetic_energy": "Si 64%, S 36%", "motion": "stretches Si–S antisymmetrically"}, {"frequency_cm-1": 527, "symmetry": "Au (∥ b)", "relative_intensity": 100, "raman_active": false, "kinetic_energy": "Si 64%, S 36%", "motion": "stretches Si–S antisymmetrically"}, {"frequency_cm-1": 537, "symmetry": "Ag", "relative_intensity": null, "raman_active": true, "kinetic_energy": "Si 63%, S 36%", "motion": "stretches Si–S antisymmetrically"}, {"frequency_cm-1": 546, "symmetry": "Bu (⊥ b)", "relative_intensity": 71, "raman_active": false, "kinetic_energy": "Si 63%, S 37%", "motion": "stretches Si–S antisymmetrically"}]}}, "ground_state": {"method": "r²SCAN+rVV10", "program": "dft", "energy_above_hull_meV_per_atom": 21, "magnetic_order": "none"}, "notes_on_the_results": {"notes": ["No line or strength counts as a value, since the structure is unstable.", "The Born charges, as means over directions and each element's atoms, are 3.01 for Ba, 3.22 for Sn, 2.55 for Si and −2.19 for S. A line's dipole needn't follow from the mean Born charges, since their principal values run from 2.54 to 3.81 for Ba, from 1.76 to 3.26 for Si and from −3.06 to −1.53 for S.", "An imaginary frequency means that in r²SCAN+rVV10 the crystal would distort along that vibration. Moving the atoms along the vibration at 22i cm⁻¹ would lower the space group to P2_1."]}, "run_times": {"this_property": ["r²SCAN+rVV10 finite-difference Γ-point phonons with their ground state (14 atoms, 54 k-points): 1.8 min on 16 vCPUs (AMD EPYC).", "r²SCAN DFPT permittivity and Born charges with their ground state (14 atoms, 54 k-points, further k-points of its own for the field's response): 44 s on 16 vCPUs (AMD EPYC).", "Together these used 41 vCPU-minutes."]}}